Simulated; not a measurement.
{"formula": "Fe5Te4", "space_group": "C2/m", "property": "orbital make-up of the electronic states", "method": {"name": "r²SCAN, with Löwdin's projections of the states", "program": "our DFT code", "known_error": "In our tests on 61 crystals, our DFT code and VASP agreed within 0.05 eV on a centre and 1 point on a share nine times in ten, but another choice of orbitals often changes a share by 10 to 60% of itself, and typically moves a centre by 0.1 eV, or by 0.3 for an early metal's d and 0.7 for a metal's p."}, "notes": ["Our DFT code projects the states on free atoms' orbitals, made orthogonal by Löwdin's method, and our own script averages over energy, so counts and shares are approximate.", "A shell's centre is the mean energy of the middle 80% of its filled states, over all its element's atoms, and its marks are the means around their 10% and 90% points. Its count includes its share of the bonds, so a formally empty shell has one too.", "Energies are from the Fermi level, and states are counted down to −12 eV, or −17 for Te 5s and Te 5p. A shell may have gaps between its marks, so its centre is a mean and needn't be a level. Weight in a distant band can pull a mark far out, and the centre too.", "Densities of states are of both spins, and are converged to about 5%, except beside narrow peaks and in dips. Those at the Fermi level are averaged over about 0.1 eV, so beside a steep edge they take in its tail.", "The rest of the states lies in shells that aren't named, such as most elements' outer s, or in no orbital, as between the atoms. Most metals' empty p shells aren't projected on, so their neighbours' counts and shares take in part of that weight.", "These states are calculated without spin–orbit coupling, which would split Te 5p.", "The remaining notes are on the crystal's structure and ground state.", "r²SCAN can give a metal moments that are too large, or that the real one lacks, and can choose the wrong order.", "r²SCAN puts the magnetic metals Cr, Fe and Co too low in energy beside many of their compounds, so this crystal's energy above the hull may be too high."], "structure": {"cell": {"a": 13.273, "b": 4.034, "c": 9.403, "beta": 133.79}, "sites": [["Fe", "2a", 0, 0, 0], ["Fe", "4i", 0.337, 0, 0.7409], ["Fe", "4i", 0.4136, 0, 0.0614], ["Te", "4i", 0.0718, 0, 0.3491], ["Te", "4i", 0.2739, 0, 0.1992]], "relaxed_in": "r²SCAN", "starting_structure": "a calculated one from the Alexandria database"}, "values": {"filled_shells": {"Fe 3d": {"electrons_per_atom": 6.7, "centre_eV": -2.76, "lower_mark_eV": -4.8, "upper_mark_eV": -0.8}, "Te 5s": {"electrons_per_atom": 1.9, "centre_eV": -11.74, "lower_mark_eV": -12.7, "upper_mark_eV": -7.3}, "Te 5p": {"electrons_per_atom": 4.5, "centre_eV": -3.45, "lower_mark_eV": -5.9, "upper_mark_eV": -0.8}}, "states_at_the_fermi_level_per_eV_per_atom": 0.38, "mean_states_per_eV_per_atom_in_ranges_from_the_fermi_level": {"−1.5 to 0 eV": 0.94, "−0.3 to 0 eV": 0.49, "0 to 0.3 eV": 0.34, "0 to 1.5 eV": 0.57}, "shares_at_the_fermi_level_percent": {"Fe 3d": 53, "Te 5p": 41, "Te 5s": 1, "the rest": 5}, "states_at_the_fermi_level_per_eV_per_atom_of_its_element": {"Fe 3d": 0.36, "Te 5s": 0.007, "Te 5p": 0.35}}, "ground_state": {"method": "r²SCAN", "program": "our DFT code", "energy_above_hull_meV_per_atom": 51, "magnetic_order": "antiferromagnetic"}, "notes_on_the_results": {"notes": ["Within 1.5 eV of the Fermi level the density of states, per eV and atom and averaged over about 0.1 eV, is highest (1.41) at −1.25 eV. It stays above half of that from −1.78 to −0.28 eV, which reaches beyond those 1.5 eV. Within 1.5 eV of the Fermi level it is lowest (0.32) at +1.05 eV."]}, "run_times": {"this_property": ["Our DFT code, r²SCAN single point with density of states (18 atoms, 144 k-points, 784-point k-mesh for the density of states, spin-polarised): 4.2 min on 16 vCPUs (AMD EPYC)."]}}